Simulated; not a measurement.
{"formula": "Ca2ScIrO6", "space_group": "C2/m", "property": "plasma frequency and Fermi velocity", "method": {"name": "r²SCAN", "program": "The DFT code and BoltzTraP2 26.3.1", "known_error": "In our tests on 28 metals, its plasma frequencies missed the measured ones by 13% in the median and were mostly too high, most of all in the magnets Fe and FeSn, at 1.7 and 2.6 times the measured."}, "notes": ["BoltzTraP2 interpolated the bands from 1305 irreducible k-points. The sums over the Fermi surface are at 300 K, without spin–orbit coupling. The plasma frequency is Drude's, unscreened. All electrons are taken to have one mean free path λ, which isn't calculated. Correlations that make electrons heavier are left out.", "These are the figures of the magnetic order that is given, and can change much with that order.", "The remaining notes are on the crystal's structure and ground state.", "Without a U, r²SCAN can turn an insulating oxide or halide with moments into a metal.", "The magnetic orders were compared without spin–orbit coupling, which is strong on Ir, and can change which is lowest.", "r²SCAN can give a metal moments that are too large, or that the real one lacks, and can choose the wrong order."], "caution": "The crystal's structure or ground state is in some doubt; see the notes after the results.", "values": {"plasma_frequency_eV": 1.83, "rms_fermi_velocity_1e5_m_per_s": 2.34, "resistivity_times_mean_free_path_1e-16_ohm_m2": 36.8, "lowest_plasma_frequency_eV": 1.69, "highest_plasma_frequency_eV": 1.94, "resistivity_times_mean_free_path_along_best_axis_1e-16_ohm_m2": 31.4, "resistivity_times_mean_free_path_along_worst_axis_1e-16_ohm_m2": 42.5, "spin_polarisation_of_current_percent": -100}, "structure": {"cell": {"a": 9.492, "b": 5.552, "c": 5.561, "beta": 125.12}, "sites": [["Ca", "4i", 0.2477, 0, 0.7283], ["Sc", "2a", 0, 0, 0], ["Ir", "2d", 0, 0.5, 0.5], ["O", "4i", 0.2602, 0, 0.1605], ["O", "8j", 0.0555, 0.2547, 0.3129]], "relaxed_in": "r²SCAN", "starting_structure": "a calculated one, made by putting other elements into a structure from the Materials Project or the Crystallography Open Database and relaxing it with the learned potential PET-OMat"}, "ground_state": {"method": "r²SCAN", "program": "dft", "energy_above_hull_meV_per_atom": 21, "magnetic_order": "ferromagnetic"}, "notes_on_the_results": {"notes": ["The plasma frequency is 1.94 eV along b, 1.85 at 11° from the normal to the bc plane and 1.69 at 11° from c, with a root mean square of 1.83.", "The resistivity times λ is 31.4 × 10⁻¹⁶ Ω m² along b, 38.1 at 9° from the normal to the bc plane and 42.5 at 9° from c, with a harmonic mean of 36.8.", "The mean plasma frequency is 0.00 eV for the majority spin and 1.83 eV for the minority spin, which add in squares. In these sums the two spins have 0.00 and 0.28 states per eV and atom. With one relaxation time, the current's spin polarisation is 100%, in favour of the minority spin.", "The remaining notes are on the crystal's structure and ground state.", "The crystal lies 21 meV per atom above another structure of this formula, one from Alexandria in space group P2_1/c.", "By the formula's charges, its Ir has four 5d electrons, and in an octahedron spin–orbit coupling usually leaves such an ion with no moment (J = 0). So the real crystal may well have no moments on Ir, and no order of them. In our tests K₂OsBr₆ and Ba₂YIrO₆ kept their moments even with the coupling, though both are really non-magnetic (Warzanowski et al., doi:10.1103/PhysRevB.108.125120, 2023; and Hammerath et al., arXiv:1707.06027, 2017)."]}, "run_times": {"this_property": ["r²SCAN single point with band energies, 6 runs (10 atoms, 840 k-points, spin-polarised): from 21 s (bands at 164 k-points) to 71 s (bands at 652 k-points) on 16 vCPUs, summing to 3.2 min.", "BoltzTraP2, band interpolation and Boltzmann transport, 3 runs (10 atoms, 4 bands): from 3 s (164 irreducible k-points) to 7 s (1,305 irreducible k-points) on 4 vCPUs (AMD EPYC), summing to 13 s.", "Together these used 53 vCPU-minutes."]}}